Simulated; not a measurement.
{"step": "SiOH* → OH* + Si*", "face": "Ru(0001)", "about": "Part of a network of reactions for the thermal atomic layer deposition of Ru on itself. The slab was cut from the crystal at rev-vdW-DF2's lattice (a = 2.711, c = 4.276 Å), and is 6.4 Å thick, with its lowest 50% of atoms held. In rev-vdW-DF2's tests of this slab with Cl, CO and an adatom, a finer k-mesh than the energies' moved an energy of adsorption by up to 0.01 eV (0.5%), a wider cell (where the site was the same) by 0.01 eV (0.6%), and more held layers by 0.07 eV (3.3%), where the percentages are of those energies' mean size.", "method": "Plane-wave PAW DFT in our DFT code. rev-vdW-DF2 made the structures and vibrations, from starts that learned potentials proposed, and r²SCAN+rVV10, optB88-vdW and RPBE are single points on those structures. optB88-vdW is close kin to rev-vdW-DF2, so their agreement shows little, and RPBE has no dispersion, so it binds large fragments too weakly. A star marks what is adsorbed. Each fragment is alone in its cell on a clean face, where a film that grows is crowded and rough. Energies are electronic, with no zero-point energy unless they say so. The slab is Ru64, with its lowest 32 atoms held, in a cell of 1.02 nm² by 22.5 Å, with a dipole correction. Its k-mesh is 2×2 shifted for structures and 3×3 shifted for energies, which are extrapolated from a Gaussian smearing of 0.2 eV. Each energy had a search for lower electronic states. rev-vdW-DF2's also tested for a magnet, and the other methods have spin only where it found one. Wavenumbers are with the slab held still, so by the reduced mass the stretch of a bond to one of its atoms is too low, by up to about half where that atom is much the lighter. Reactants and products are each at their lowest found, and apart, from runs that aren't among those timed here. Atoms count as bonded within 1.22 times the sum of their covalent radii plus 0.1 Å, and hollows of different stacking aren't told apart.", "search": "The learned potential PET-MAD began 18 scans and 40 guesses with the bonds half made, and refined the lowest, which it also tried at 24 other places. Another learned potential climbed from 32 copies of the lowest tops. DFT tried 4 of the lowest paths, and a lower one may exist. Moves between sites and conformers are taken to be faster than the step. One calculator jumped between all these structures, which is the likely cause of any warning on its trajectory's energy.", "known_errors": ["Against 15 barriers of small molecules on Ru, Rh, Ir and NiAl, derived from measurements (three are those of functionals that match molecular beams, one of them RPBE), the mean absolute error was 0.41 eV (46% of the mean size) in rev-vdW-DF2, 0.50 (55%) in r²SCAN+rVV10, 0.35 (39%) in optB88-vdW and 0.16 (18%) in RPBE. On average rev-vdW-DF2 put the 7 from the gas 0.56 eV (77%) too low, the 5 splittings on the surface 0.29 eV (31%) too low and the 3 recombinations 0.28 eV (22%) too high. In rev-vdW-DF2, 29 differences between them of over 0.2 eV (0.87 on average) were 58% off, and 86% had the right sign. So rev-vdW-DF2 missed our pass mark (0.2 eV and 25%, with differences under 50% off and 85% right in sign). RPBE met it. Trends between faces are barely tested. No measured case had a halogen, a precursor or a large ligand, or was on Mo or a silicide.", "A random 162 steps were searched again on PET-MAD alone, about three times as hard and from another seed. In rev-vdW-DF2 its top was over 0.1 eV lower (about 14% of a typical barrier) in 24, and that much higher in 11. Only 10 of the lower ones were converged saddles that lead to the products, and those were at most 0.5 eV lower.", "As a test of the program alone, VASP made r²SCAN+rVV10 single points on the same structures for 1099 steps of smaller fragments without spin. Its barriers differed from our DFT code's by a mean 0.004 eV (0.6% of their mean size), and by at most 0.03."], "outcome": "The top is a saddle that was converged on DFT's forces, with a negative curvature along its mode. DFT relaxations from its two sides gave the structures before and after it. Those could stop at 0.05 eV/Å, so either may be a shelf and no true minimum.", "top_above_the_reactants_eV": {"rev-vdW-DF2": 1.35, "r²SCAN+rVV10": 1.49, "optB88-vdW": 1.35, "RPBE": 1.65, "range": "0.30 eV, 21% of their mean size (0.14 eV without RPBE)"}, "reaction_energy_eV": {"rev-vdW-DF2": 0.78, "r²SCAN+rVV10": 0.79, "optB88-vdW": 0.79, "RPBE": 1.13, "range": "0.35 eV, 40% of their mean size (0.01 eV without RPBE)", "signs": "agree"}, "rates": {"about": "By transition-state theory, at kT/h over the highest in free energy of the top and the two sides, with no tunnelling, diffusion or count of equivalent paths. Where two fragments meet, a constant is per site, and is to be multiplied by both coverages. The adsorbate's atoms vibrate harmonically on a rigid slab, with imaginary modes and those under 50 cm⁻¹ raised to that, which understates the entropy of what is loosely bound.", "°C": [200, 300, 400], "forward": {"rev-vdW-DF2_zero_point_change_to_the_top_eV": -0.02, "rev-vdW-DF2_prefactor_over_the_top_at_300_°C_per_s": "4.7e+11", "log10_rate_constant_per_s": {"rev-vdW-DF2": [-2.5, 0.0, 1.7], "r²SCAN+rVV10": [-4.0, -1.3, 0.6], "optB88-vdW": [-2.6, -0.1, 1.7], "RPBE": [-5.7, -2.7, -0.6], "range": [3.2, 2.7, 2.3], "range_without_RPBE": [1.5, 1.3, 1.1]}}, "backward": {"rev-vdW-DF2_zero_point_change_to_the_top_eV": -0.01, "rev-vdW-DF2_prefactor_over_the_top_at_300_°C_per_s": "6.5e+12", "log10_rate_constant_per_s": {"rev-vdW-DF2": [6.8, 7.9, 8.6], "r²SCAN+rVV10": [5.4, 6.7, 7.6], "optB88-vdW": [7.0, 8.0, 8.7], "RPBE": [7.3, 8.3, 9.0], "range": [1.9, 1.6, 1.4], "range_without_RPBE": [1.6, 1.3, 1.1]}}}, "in_rev-vdW-DF2": {"apart": {"SiOH*": "Si to 3 Ru", "OH*": "O to 3 Ru", "Si*": "Si to 3 Ru"}, "along_the_path": {"before": {"eV_against_the_top_on_the_structures_mesh": -1.35, "parting_O1–Si3_Å": 1.64, "bonded": "Si to 3 Ru"}, "top": {"eV_against_the_top_on_the_structures_mesh": 0.0, "parting_O1–Si3_Å": 2.37, "bonded": "O to 2 Ru; Si to 3 Ru"}, "after": {"eV_against_the_top_on_the_structures_mesh": -0.33, "parting_O1–Si3_Å": 3.11, "bonded": "O to 3 Ru; Si to 3 Ru"}}, "at_the_top": {"bonds_to_the_slab_Å": {"O1–Ru(s)": [2.19, 2.22], "Si3–Ru(s)": [2.34, 2.35, 2.52]}, "own_bonds_Å": {"O1–H2": 0.98}, "bader_charge_e": 0.08, "bader_charges_e": {"O1": -1.07, "H2": 0.54, "Si3": 0.6}, "work_function_eV": {"clean": 5.3, "with_it": 5.02}, "d_band_centre_of_the_bonded_atoms_when_clean_eV": -1.46, "largest_move_of_a_slab_atom_Å": 0.13, "wavenumbers_cm-1": "97i 135 174 218 307 366 592 663 3503", "structure_Å": "O1 0.00 0.00 1.82; H2 0.75 -0.39 2.32; Si3 -0.99 2.15 1.77; Ru(s) -0.75 -1.06 0.05; Ru(s) 0.64 1.21 0.08; Ru(s) -2.25 1.23 0.02; Ru(s) -0.77 3.74 0.05"}}, "run_times": ["a search for a fragment's poses with the learned potential PET-MAD (67 atoms): 126 s on 16 vCPUs (AMD EPYC).", "a search for a step's saddles with the learned potential PET-MAD (67 atoms): 471 s on 16 vCPUs (AMD EPYC).", "rev-vdW-DF2 search for a saddle and its ends in our DFT code, with the learned potential PET-MAD choosing the steps, 2 runs (67 atoms): 458 to 811 s each on 16 vCPUs (AMD EPYC).", "rev-vdW-DF2 relaxation of a slab in our DFT code (64 atoms): 29 s on 16 vCPUs (AMD EPYC).", "rev-vdW-DF2 single point on a slab in our DFT code, with a search for lower electronic states, 3 runs (64 to 67 atoms): 16 to 310 s each on 16 vCPUs (AMD EPYC).", "r²SCAN+rVV10 single point on a slab in our DFT code, with a search for lower electronic states, 2 runs (64 to 67 atoms): 130 to 180 s each on 16 vCPUs (AMD EPYC).", "optB88-vdW single point on a slab in our DFT code, with a search for lower electronic states, 2 runs (64 to 67 atoms): 32 to 70 s each on 16 vCPUs (AMD EPYC).", "RPBE single point on a slab in our DFT code, with a search for lower electronic states, 2 runs (64 to 67 atoms): 24 to 42 s each on 16 vCPUs (AMD EPYC).", "searches for saddles and their ends with a learned potential, and not DFT (67 atoms): 17 s on one shared H100.", "rev-vdW-DF2 force constants of an adsorbate by finite differences in our DFT code (67 atoms): 291 s on 16 vCPUs (AMD EPYC)."]}